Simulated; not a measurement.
{"material": "amorphous Sb₃₈Ge₂₅Te₃₇", "nominal_atomic_percent": {"Ge": 25.0, "Sb": 38.0, "Te": 37.0}, "how_its_cells_were_made": "A learned potential (a NEP) cooled 6 melts of about 100 atoms (starting temperature 1200 K) at 0.7 K/ps, under 0.3 GPa, and another, PET-MAD, annealed them. VASP, in r²SCAN+rVV10 without spin, then relaxed each glass's atoms and volume at 0 K. The melts were cooled under a load, which was chosen to bring six trial glasses near their measured densities. So fast a quench leaves more disorder than a real glass has, and the composition may really crystallise or unmix.", "cell": "Number 3 of 6. One cell's values scatter about the glass's.", "atoms_in_the_cell": {"Ge": 25, "Sb": 38, "Te": 37}, "structure": {"method": "A learned potential's quench, last relaxed in r²SCAN+rVV10 by our DFT code.", "cubic_cell_side_angstrom": 14.783, "positions_angstrom": {"Ge": [[14.48, 1.67, 1.06], [3.98, 7.05, 8.35], [6.96, 6.24, 14.43], [12.45, 13.27, 13.37], [7.66, 11.62, 1.6], [9.4, 11.62, 3.37], [12.93, 6.46, 2.2], [3.57, 3.03, 13.36], [0.3, 4.27, 12.87], [2.44, 0.68, 9.91], [11.91, 6.32, 13.24], [13.42, 4.82, 3.97], [1.55, 3.21, 1.76], [12.18, 2.67, 1.06], [2.98, 14.24, 7.78], [12.87, 9.63, 0.21], [13.41, 0.37, 12.17], [12.54, 2.69, 7.64], [5.73, 5.51, 9.39], [1.01, 4.14, 3.98], [11.74, 5.05, 0.58], [14.01, 11.44, 13.75], [2.54, 5.82, 5.07], [5.92, 13.34, 11.0], [11.91, 2.91, 3.48]], "Sb": [[12.93, 0.88, 4.88], [3.01, 13.42, 13.5], [1.86, 14.51, 4.04], [10.86, 13.71, 0.67], [5.47, 13.14, 1.59], [7.96, 6.46, 8.05], [10.72, 9.88, 7.03], [10.1, 3.91, 8.01], [6.22, 9.76, 11.48], [4.74, 8.73, 2.32], [14.06, 14.22, 2.62], [9.91, 1.56, 0.08], [8.17, 1.12, 2.52], [5.61, 12.6, 5.64], [0.73, 8.87, 7.99], [9.1, 9.11, 11.08], [12.96, 8.57, 5.64], [5.05, 11.43, 13.99], [13.15, 11.67, 9.67], [6.79, 1.27, 8.16], [2.21, 5.0, 14.75], [9.28, 3.49, 3.85], [1.88, 3.18, 8.87], [2.39, 9.97, 5.89], [8.76, 12.28, 14.04], [6.07, 2.94, 1.64], [5.1, 4.67, 4.74], [13.78, 11.21, 4.09], [11.2, 5.63, 10.74], [11.65, 10.36, 2.48], [12.13, 12.29, 6.19], [14.12, 14.43, 9.7], [9.7, 0.2, 10.85], [0.03, 7.84, 0.87], [1.58, 6.1, 7.57], [11.08, 7.79, 3.6], [3.34, 9.17, 14.53], [0.15, 10.34, 11.52]], "Te": [[12.72, 5.58, 6.37], [0.79, 2.07, 5.59], [3.75, 11.88, 3.54], [4.75, 8.54, 6.25], [6.29, 3.64, 13.6], [8.6, 9.89, 5.14], [1.85, 12.6, 11.07], [9.21, 1.84, 6.31], [12.07, 8.06, 9.85], [7.3, 6.38, 5.3], [3.57, 1.41, 1.75], [2.8, 8.77, 9.95], [8.5, 6.41, 11.59], [5.12, 5.98, 1.88], [10.12, 13.71, 4.75], [11.61, 2.21, 12.27], [4.25, 11.92, 8.06], [1.29, 12.01, 0.49], [5.02, 3.69, 7.54], [4.92, 7.52, 12.73], [9.26, 5.35, 1.32], [7.22, 14.5, 13.22], [2.56, 4.61, 11.28], [4.99, 1.15, 10.57], [10.72, 8.57, 13.96], [1.7, 8.0, 3.84], [7.91, 13.35, 9.11], [7.22, 9.23, 8.81], [11.54, 0.18, 8.57], [4.6, 0.47, 5.89], [0.84, 13.35, 6.49], [14.38, 7.11, 12.91], [8.43, 2.77, 10.12], [13.98, 3.3, 9.8], [0.74, 1.22, 13.44], [7.44, 9.03, 1.38], [11.05, 12.06, 11.51]]}}, "density": {"method": "The volume that VASP's r²SCAN+rVV10 gave after the learned potential's quench.", "known_error": "It was about 4% under the measured density in 32 chalcogenide glasses and films.", "g_per_cm3": 5.74}, "thermal_conductivity": {"method": "Calculated by the harmonic theory of Allen and Feldman, in r²SCAN+rVV10 without spin, by our plane-wave PAW DFT code. That relaxed the cell's atoms again at its volume, to 0.003 eV/Å, and found its force constants by perturbation theory, at 300 eV and Γ. They were interpolated to 4×4×4 wavevectors. The long-ranged forces of the Born charges are left out in this cell, where the filled and empty levels at that k-point, which may be a defect's, lie within 0.5 eV, and the levels there are smeared by 0.05 eV. A mode's diffusivity sums its couplings to the others by the heat flux, and we gave that sum's delta function a Gaussian's standard deviation of 0.31 meV, which is four spacings of the lower half of the modes. The modes have Bose–Einstein statistics, and the structure is frozen at every temperature. Anharmonicity, the long free paths of sound waves, any electrons' heat and a film's interfaces are left out.", "known_error": "It usually reads low, and it failed its check on changes. For about 35 chalcogenide glasses and films at room temperature, it gave a median of about 0.75 of the measured value, and 0.6 to 1.15 for eight in ten. Most bulk selenides read about 0.7, as did Ge₂Sb₂Te₅, the best-measured film, while one laboratory's films and two Te-rich glasses mostly read high. It followed the changes among bulk Ge–Ga–Se glasses, but among like tellurides it did worse than assuming none. Other temperatures are unchecked, and many such glasses soften or crystallise below 600 K.", "cautions": ["Some of these results are doubtful; see the notes after them."], "at_300_k_w_per_m_k": 0.155, "along_x_y_and_z_at_300_k_w_per_m_k": [0.139, 0.185, 0.142], "by_temperature_w_per_m_k": {"100 K": 0.146, "150 K": 0.152, "200 K": 0.154, "250 K": 0.155, "300 K": 0.155, "400 K": 0.156, "500 K": 0.156, "600 K": 0.156}, "notes_on_the_results": {"cautions": ["In this cell, some interpolated modes away from Γ are imaginary, and are left out.", "In this cell, halving or doubling the Gaussian changes the value at 300 K by 16%.", "In this cell, halving or doubling the Gaussian changes the value at 100 K by 17%."]}}, "run_times": ["r²SCAN+rVV10 relaxation, perturbation theory and Allen–Feldman sums in our DFT code (100 atoms): 3,020 s on 16 vCPUs (AMD EPYC)."]}